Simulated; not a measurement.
{"formula": "CrUS4", "space_group": "P2/m", "property": "magnetic ground state among collinear orders", "method": {"name": "r²SCAN+rVV10", "program": "dft", "known_error": "On compounds of Ce, Yb and the actinides in our tests, it told rightly whether a magnet has a net moment or is an antiferromagnet in 29 of 41, and gave moments to 30 of 43 that have no magnetic order. Its competing phases and elements may have used any of our builds. Put on one zero, their energies agreed within 0.13 meV per atom in nine of ten, but about one magnetic run in fifty ended in another state."}, "notes": ["The moments are spins alone, and a site's is that within a sphere whose radius is about 0.4 of its atom's shortest bond.", "A label such as S1 counts that element's sites, in the structure's order.", "The values with spin–orbit coupling rest on a further run, with no atom moved and the spins started along c. All the others leave it out. A small change in an actinide's spin doesn't show that the coupling matters little.", "A partly filled 5f shell has several states in r²SCAN, and a calculation can end in one that is up to 0.1 eV per atom above the lowest, with another gap and another ranking of the magnetic orders.", "The moments on uranium are the spins alone, without the orbital moment, which opposes the spin and is usually as large or larger. The real moments on uranium, and their order, may be quite different, or they may vanish.", "r²SCAN puts the filled 5f levels of uranium too high and the empty ones too low, so the real gap may be much wider than r²SCAN's.", "With spin–orbit coupling a gap in r²SCAN+rVV10 is usually too narrow, so it needn't be nearer the real one than the gap without."], "caution": "Some of these results are doubtful; see the notes after them.", "values": {"magnetic_order": "ferromagnetic", "kind_of_order_is_decided_in_this_method": false, "net_moment_μB_per_formula_unit": 4.0, "magnetisation_T": 0.35, "site_moments_μB": {"Cr": 2.71, "U": 1.31, "S1": -0.09, "S2": -0.13}, "with_spin_orbit": {"sizes_of_spin_moments_μB": {"Cr": 2.71, "U": 1.19}, "net_spin_moment_μB_per_formula_unit": 3.93}, "without_it_on_the_same_k_points": {"sizes_of_spin_moments_μB": {"Cr": 2.71, "U": 1.31}, "net_spin_moment_μB_per_formula_unit": 4.0}, "list_of_orders": [{"order": "parallel spins", "energy_meV_per_magnetic_atom": 0}, {"order": "spins opposed in none of the Cr–U pairs at 3.61 Å, none of the Cr–Cr pairs at 3.77 Å and half at 5.81 Å", "energy_meV_per_magnetic_atom": 0.1}, {"order": "spins opposed in none of the Cr–U pairs at 3.61 Å, none of the Cr–Cr pairs at 3.77 Å and all at 5.81 Å", "energy_meV_per_magnetic_atom": 0.1}, {"order": "spins opposed in all of the Cr–U pairs at 3.61 Å, none of the Cr–Cr pairs at 3.77 Å and all at 5.81 Å (1.0 μB on U)", "energy_meV_per_magnetic_atom": 56}, {"order": "Cr opposed to U (spins opposed in all of the Cr–U pairs at 3.61 Å, none of the Cr–Cr pairs at 3.77 Å and none at 5.81 Å) (1.0 μB on U)", "energy_meV_per_magnetic_atom": 57}]}, "structure": {"cell": {"a": 6.159, "b": 3.766, "c": 5.809, "beta": 89.54}, "sites": [["Cr", "1a", 0, 0, 0], ["U", "1e", 0.5, 0.5, 0], ["S", "2m", 0.3113, 0, 0.2484], ["S", "2n", 0.1452, 0.5, 0.7703]], "relaxed_in": "r²SCAN+rVV10", "starting_structure": "a calculated one from the Alexandria database"}, "ground_state": {"method": "r²SCAN+rVV10", "program": "dft", "energy_above_hull_meV_per_atom": 75}, "notes_on_the_results": {"notes": ["By their coarse meshes of k-points, the list's energies can be several meV off.", "The magnetic order is undecided, since the lowest states are too close to rank with confidence. One of them has opposed spins and no net moment, and the values are for another.", "This is the lowest state found from 17 collinear starts. The list's distances and energies, per Cr or U atom, are from rougher runs with fewer k-points, on the structure relaxed from parallel spins. With the full k-points, and relaxed only where that promised a gain, the best other state of short period (spins opposed in none of the Cr–U pairs at 3.61 Å, none of Cr–Cr at 3.77 Å and all at 5.81 Å) lies 0.1 meV per Cr or U atom higher. An order that turns over less often, as with two layers up and two down, or unevenly, as with one spin in four, lies closer to parallel spins, at +0.1 meV per Cr or U atom with the full k-points, but isn't counted as the best other state. The list leaves out further states, from +30 up."]}}